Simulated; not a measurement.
{"formula": "Cm3SbO7", "space_group": "Cmcm", "property": "electric field gradients and quadrupole couplings", "method": {"name": "r²SCAN", "program": "dft", "known_error": "In our tests on 74 crystals, none a known magnet or with a U, 83 quadrupole couplings lay typically 10% from the measured ones, but small ones can be far off, and in four salts with nearly degenerate d orbitals Fe's Mössbauer splittings were mostly 1.6 to 3 times too large."}, "notes": ["The gradients are for atoms at rest. Vzz is the tensor's principal value of largest size. A coupling is the size of eQVzz/h, for the isotope's tabulated quadrupole moment Q (Stone, IAEA, INDC(NDS)-0833, 2021). A site's number counts its element's sites in the structure's order.", "Spin–orbit coupling is left out, which can move the gradients at and beside Cm and Sb. In our tests it moved some heavy elements' by next to nothing, and Bi's in Bi₂Se₃ by over half.", "The gradients are those of the magnetic state, whose order, uneven filling of the orbitals or slight distortion can give a site a gradient or an asymmetry that the structure's symmetry forbids. Where it makes a site's atoms differ, the largest is given. An NQR line leaves out the hyperfine field of that order, which would split it.", "The remaining notes are on the crystal's structure and ground state.", "Nearly all the compounds of Cm from which the hull is built are copies of like elements' compounds, so a missing competing phase is likelier than usual.", "The gap in r²SCAN is typically 20 to 30% too narrow, by our tests.", "With spin–orbit coupling a gap in r²SCAN is usually too narrow, so it needn't be nearer the real one than the gap without.", "r²SCAN can choose the wrong magnetic order, or give one to a crystal that really has none."], "caution": "Some of these results are doubtful; see the notes after them.", "values": {"sites": {"Cm1": {"Vzz_1e21_V_per_m2": null}, "Cm2": {"Vzz_1e21_V_per_m2": null}, "Sb": {"Vzz_1e21_V_per_m2": 13.5, "asymmetry": 0.3, "Vzz_axis": "along c", "isotope": "121Sb", "quadrupole_coupling_size_MHz": 178, "highest_NQR_line_MHz": 52.4}, "O1": {"Vzz_1e21_V_per_m2": -2.21, "asymmetry": 0.81, "isotope": "17O", "quadrupole_coupling_size_MHz": 1.37, "highest_NQR_line_MHz": 0.374}, "O2": {"Vzz_1e21_V_per_m2": 7.74, "asymmetry": 0.89, "isotope": "17O", "quadrupole_coupling_size_MHz": 4.79, "highest_NQR_line_MHz": 1.29}, "O3": {"Vzz_1e21_V_per_m2": 0.8, "asymmetry": 0.71, "isotope": "17O", "quadrupole_coupling_size_MHz": 0.496, "highest_NQR_line_MHz": 0.138}, "O4": {"Vzz_1e21_V_per_m2": 7.99, "asymmetry": 0.14, "isotope": "17O", "quadrupole_coupling_size_MHz": 4.94, "highest_NQR_line_MHz": 1.48}}}, "structure": {"cell": {"a": 7.61, "b": 10.816, "c": 7.656}, "sites": [["Cm", "4a", 0, 0, 0], ["Cm", "8g", 0.234, 0.2665, 0.25], ["Sb", "4b", 0, 0.5, 0], ["O", "4c", 0, 0.135, 0.25], ["O", "4c", 0, 0.4376, 0.25], ["O", "4c", 0, 0.8701, 0.25], ["O", "16h", 0.1914, 0.3778, 0.5298]], "relaxed_in": "r²SCAN", "starting_structure": "a guess, made by putting other elements into another crystal's structure, with its cell estimated from like compounds, by learned potentials and a fit to DFT's volumes"}, "ground_state": {"method": "r²SCAN", "program": "dft", "energy_above_hull_meV_per_atom": 0, "magnetic_order": "antiferromagnetic"}, "notes_on_the_results": {"notes": ["In 10²¹ V/m², Vzz comes out as −51.6 (asymmetry 0.81) at Cm1 and −35.2 (asymmetry 0.70) at Cm2. That isn't given as a value, since the f shell may be partly filled, and this calculation can't be relied on for which of its orbitals are filled.", "By Löwdin's projections, Sb's p orbital along the axis of Vzz holds 0.58 electrons, and the two across it 0.59 each on average. These counts move charge from anions to cations, so they compare only between sites with like neighbours, and to about 0.03 electron. In our tests an imbalance of under 0.2 electron followed the gradient poorly.", "Where the asymmetry is near 1, Vzz's sign and axis say little.", "The remaining notes are on the crystal's structure and ground state.", "The crystal's relaxation began in space group C222_1 with 22 atoms in the primitive cell, and ended within 0.03 Å of the higher symmetry of space group Cmcm."]}, "run_times": {"this_property": ["r²SCAN single point with electric field gradients (22 atoms, 128 k-points, spin-polarised): 2.1 min on 16 vCPUs (Intel Xeon).", "r²SCAN single point (22 atoms, 128 k-points, spin-polarised): 2.4 min on 16 vCPUs (Intel Xeon).", "Together these used 73 vCPU-minutes."]}}